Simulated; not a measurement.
{"formula": "Mg3AgIn12", "space_group": "P4/mmm", "property": "relaxed structure and formation energy", "method": {"name": "r²SCAN", "program": "dft", "known_error": "On alloys and other crystals with few anions or none in our tests, it missed measured formation enthalpies by 0.05 eV per atom and volumes by 1.5% on average. Its competing phases and elements may have used any of our builds. Put on one zero, their energies agreed within 0.13 meV per atom in nine of ten, but about one magnetic run in fifty ended in another state."}, "notes": ["A learned potential took the relaxation's first steps, and DFT finished it. No distortion of lower symmetry was looked for, except any that an order of spins or orbitals brings, so the crystal may be unstable against one.", "The hull is built from a list of measured and predicted phases of these elements, in the same method. Most of those were relaxed by a learned potential and then loosely by DFT, which in a few left the potential's cell as it was.", "In our tests the cohesive energies of 22 transition metals missed by 0.4 eV per atom on average, and a compound carries its elements' errors in proportion.", "The states at the Fermi level are averaged over about 0.1 eV.", "A label such as Mg1 counts that element's sites, in the structure's order.", "The formation energy is relative to hcp Mg, fcc Ag and tetragonal In.", "Our list of phases has no other structure of this formula, so none was compared."], "structure": {"cell": {"a": 4.584, "c": 18.314}, "sites": [["Mg", "1a", 0, 0, 0], ["Mg", "2g", 0, 0, 0.2517], ["Ag", "1b", 0, 0, 0.5], ["In", "1c", 0.5, 0.5, 0], ["In", "1d", 0.5, 0.5, 0.5], ["In", "2h", 0.5, 0.5, 0.2514], ["In", "4i", 0, 0.5, 0.126], ["In", "4i", 0, 0.5, 0.3786]], "relaxed_in": "r²SCAN", "before_relaxation": {"source": "a calculated one from the Alexandria database", "space_group": "P4/mmm", "cell": {"a": 4.685, "c": 18.113}, "sites": [["Mg", "1a", 0, 0, 0], ["Mg", "2g", 0, 0, 0.2523], ["Ag", "1b", 0, 0, 0.5], ["In", "1c", 0.5, 0.5, 0], ["In", "1d", 0.5, 0.5, 0.5], ["In", "2h", 0.5, 0.5, 0.2519], ["In", "4i", 0, 0.5, 0.1262], ["In", "4i", 0, 0.5, 0.3791]]}}, "values": {"formation_energy_eV_per_atom": -0.042, "energy_above_hull_meV_per_atom": 33, "cohesive_energy_eV_per_atom": 2.34, "band_gap_eV": 0.0, "states_at_fermi_level_per_eV_per_atom": 0.4, "unenhanced_sommerfeld_coefficient_mJ_per_K2_per_mol_of_atoms": 0.93, "density_g_per_cm3": 6.72, "volume_Å3_per_atom": 24.05, "magnetic_order": "none", "dimensions_of_bonding": 3, "is_polar": false, "nearest_neighbours_Å": {"Ag–In": 3.19, "In–In": 3.19, "Mg–In": 3.24}, "neighbours": {"Mg1 and Mg2": "12 In at 3.24 to 3.26 Å [cuboctahedron]", "Ag": "12 In (8 at 3.19 and 4 at 3.24 Å) [cuboctahedron]", "In1, In3 and In4": "4 Mg at 3.24 to 3.25 Å and 8 In at 3.24 to 3.27 Å [cuboctahedron]", "In2": "8 In at 3.19 Å and 4 Ag at 3.24 Å [cuboctahedron]", "In5": "2 Ag at 3.19 Å, 8 In (2 at 3.19, 4 at 3.24 and 2 at 3.27 Å) and 2 Mg at 3.26 Å [cuboctahedron]"}, "lowest_mixture_of_other_formulas": [{"formula": "Mg2In5", "space_group": "P4/mbm", "share_of_atoms": 0.656, "formation_energy_eV_per_atom": -0.096, "structure_is_by_analogy": true}, {"formula": "AgIn2", "space_group": "Fm-3m", "share_of_atoms": 0.188, "formation_energy_eV_per_atom": -0.066, "structure_is_by_analogy": true}, {"formula": "In", "share_of_atoms": 0.156}], "energy_above_that_mixture_meV_per_atom": 33}, "notes_on_the_results": {"notes": ["The AgIn₂ in the mixture lies 19 meV per atom below a measured form, which is in space group I4/mcm (COD 1509415).", "The relaxed crystal is itself among the listed phases, one from Alexandria.", "No moments survive from a start with parallel spins."]}, "run_times": {"relaxation_and_ground_state": ["The learned potential PET-MAD, first guess at the structure, which DFT may not use (16 atoms): 11 s on 4 vCPUs (Intel Xeon).", "r²SCAN single point, 3 runs (16 atoms): from 16 s (98 k-points, light settings) to 36 s (32 k-points, spin-polarised) on 4 vCPUs (Intel Xeon), summing to 83 s.", "r²SCAN single point (16 atoms, 600 k-points): 10 s on 16 vCPUs (AMD EPYC).", "r²SCAN relaxation (16 atoms, 98 k-points, 4 steps): 9 s on 16 vCPUs (Intel Xeon).", "r²SCAN single point with band energies (16 atoms, 144 k-points, bands at 85 k-points): 31 s on 16 vCPUs (Intel Xeon).", "Together these used 20 vCPU-minutes."]}}